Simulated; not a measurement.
{"formula": "TeSe4", "space_group": "Cc", "property": "effective masses", "method": {"name": "r²SCAN+rVV10 without spin–orbit coupling or phonons, as the bare bands' conductivity masses, averaged over each edge's carriers at 300 K", "program": "The DFT code and BoltzTraP2 26.3.1", "known_error": "In our tests against HSE06 with spin–orbit coupling, r²SCAN's mean masses were 8% off for the electrons of 12 semiconductors and 13% off for the holes of nine, which were mostly too light."}, "notes": ["The layers lie in the bc plane.", "A carrier's mass is the harmonic mean over directions.", "The distance to the next band is the least at one k-point, among the states within 0.1 eV of the edge.", "Spin–orbit coupling on its heavy atoms can change the masses markedly.", "Coordinates of k are in the reciprocal axes of the conventional cell.", "The remaining notes are on the crystal's structure and ground state.", "Without spin–orbit coupling, a narrow gap in r²SCAN+rVV10 of a compound of Sb, Te, Hg or Tl can be too wide as well as too narrow."], "values": {"electron_mass_mₑ": 1.5, "electron_masses_by_direction_mₑ": {"at 10° from c": 0.73, "at 10° from the normal to the bc plane": 2.9, "along b": 2.9}, "electron_mass_within_layers_mₑ": 1.2, "electron_density_of_states_mass_mₑ": 3.1, "effective_density_of_conduction_states_at_300_K_per_cm3": 1.4e+20, "conduction_bottom_at": "near k = (1, 0.13, 0)", "distance_to_the_next_conduction_band_eV": 0.21, "hole_mass_mₑ": 0.88, "hole_masses_by_direction_mₑ": {"at 2° from c": 0.36, "along b": 1.7, "at 2° from the normal to the bc plane": 18}, "hole_mass_within_layers_mₑ": 0.6, "hole_density_of_states_mass_mₑ": 3.0, "effective_density_of_valence_states_at_300_K_per_cm3": 1.3e+20, "valence_top_at": "zone-boundary point k = (0.5, 0.5, 0)", "distance_to_the_next_valence_band_eV": 0.35}, "structure": {"cell": {"a": 14.878, "b": 4.822, "c": 10.174, "beta": 118.16}, "sites": [["Te", "4a", 0, 0.2116, 0], ["Se", "4a", 0.0762, 0.4433, 0.7494], ["Se", "4a", 0.1505, 0.1501, 0.6499], ["Se", "4a", 0.3561, 0.4734, 0.5494], ["Se", "4a", 0.3942, 0.305, 0.7836]], "relaxed_in": "r²SCAN+rVV10", "starting_structure": "a calculated one from the Alexandria database"}, "ground_state": {"method": "r²SCAN+rVV10", "program": "dft", "energy_above_hull_meV_per_atom": 117, "magnetic_order": "none"}, "run_times": {"this_property": ["r²SCAN+rVV10 single point with band energies, 6 runs (10 atoms, 81 k-points): from 14 s (bands at 55 k-points) to 50 s (bands at 264 k-points) on 16 vCPUs (AMD EPYC), summing to 3.2 min.", "r²SCAN+rVV10 single point with band energies (10 atoms, 81 k-points, bands at 1 k-point): 17 s on 4 vCPUs (AMD EPYC).", "BoltzTraP2, band interpolation and Boltzmann transport (10 atoms, 5 bands, 659 irreducible k-points): 36 s on 4 vCPUs (Intel Xeon).", "Together these used 56 vCPU-minutes."]}}